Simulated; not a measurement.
{"formula": "ThPd2Si2", "space_group": "I4/mmm", "property": "Bader charges", "method": {"name": "r²SCAN, with Bader's analysis of the density", "program": "our DFT code", "known_error": "In our tests on over 100 crystals, our DFT code's and VASP's mean charges of an element differed by 0.01 e in the median, and by about 0.3 e at most, in perchlorates, where our DFT code's match a calculation with all the electrons."}, "notes": ["A Bader charge is not an oxidation state: in a salt it's usually smaller, and in an alloy it also counts how the atoms share the space.", "Our own script averages the atoms' charges, and gives any maximum of the density on a bond between two like atoms of a non-metal or metalloid to those atoms.", "Electrons between the atoms, as in an electride, count as an atom's unless the density has a maximum there.", "The values leave out spin–orbit coupling."], "caution": "The crystal's structure or ground state is in some doubt; see the notes after the results.", "structure": {"cell": {"a": 4.224, "c": 10.006}, "sites": [["Th", "2a", 0, 0, 0], ["Pd", "4d", 0, 0.5, 0.25], ["Si", "4e", 0, 0, 0.3815]], "relaxed_in": "r²SCAN", "starting_structure": "a calculated one from the Materials Project"}, "values": {"mean_charges_e": {"Th": 1.89, "Pd": -0.81, "Si": -0.14}, "mean_basin_volumes_Å3": {"Th": 21.4, "Pd": 18.4, "Si": 15.6}}, "ground_state": {"method": "r²SCAN", "program": "our DFT code", "energy_above_hull_meV_per_atom": 0, "magnetic_order": "none"}, "notes_on_the_results": {"notes": ["The remaining notes are on the crystal's structure and ground state.", "Learned potentials relaxed some other structures of this formula and put them higher, and DFT didn't calculate them, so one may still be lower."]}, "run_times": {"this_property": ["Our DFT code, r²SCAN single point with Bader charges (5 atoms, 972 k-points): 13 s on 4 vCPUs (AMD EPYC)."]}}